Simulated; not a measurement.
{"material": "amorphous SiO₂/largely crystalline HfO₂ with an oxide layer of 50% Sr and 50% Ta", "family": "dipole layers between amorphous silica and largely crystalline hafnia", "design": {"dopant": "Ta", "codopant": "Sr", "share": 50}, "added_cations_1e14_per_cm2": {"Sr": 3.63, "Ta": 3.63}, "method": "Learned potentials made this structure. NEP89 quenched the two films, and PET-MAD relaxed them, and then, with every mass set to 25 u, melted the middle of the stack at 5000 K, held it at 3200 K for 4.5 ps, cooled it to 1400 K in 9 ps and then to 100 K, and relaxed it. r²SCAN at 500 eV (PAW, Γ point, dipole correction) then relaxed it for up to 12 steps, towards 0.12 eV/Å. Atoms tagged 0 stayed where the potentials put them, and those tagged 2 moved as one body. The undoped stacks' and crystalline oxides' values were calculated beforehand in the DFT code, with the same PAW files. A threshold shift is the vacuum step of a blank, which is the same stack with a layer of HfO₂, less this stack's.", "check_against_measurements": "This method missed its check: for six elements, differences between mean shifts were 0.32 V off, where 0.25 was allowed and predicting no change gives 0.44. That supports a large change's direction, and not its size. The other quantities are unchecked. Measured with Sr alone, in other stacks: the most negative of five caps of unknown dose (Kirsch et al., Applied Physics Letters, 2008), whose shifts were 0.25 to 0.6 V in size (Sivasubramani et al., VLSI Symposium 2007).", "limits": "There is no silicon channel, gate metal or fixed charge, and the layer was put at the interface by hand. The potentials have no explicit long-range electrostatics. PET-MAD's energies favour large dipoles more than r²SCAN's do, so it probably exaggerates differences between layers. The slab's free faces can set its gap. The melt's height is fixed by an assumed volume for each oxide, which the added thickness mostly repeats.", "note": "This is one small glass. Its step scatters from glass to glass by 0.6 to 1.2 V, depending on the layer, so only the mean of many is a prediction. A state's shares are as the DFT code divides it among the atoms, and another division would give other shares.", "zero_of_the_shifts": "The blank only adds HfO₂ to HfO₂, which should shift nothing, yet its vacuum step lies 0.26 ± 0.05 V from that of the stack with no layer, for an unknown cause. So the zero of these shifts is unsure by about that much, and those from the blank were mostly more negative than the measured ones.", "threshold_shift_of_all_cells_V": {"mean": -0.627, "standard_error": 0.074, "cells": 128, "mean_from_the_stack_with_no_layer": -0.362}, "r2SCAN": {"vacuum_step_hafnia_less_silica_eV": -1.965, "slab_gap_eV": 3.703, "highest_filled_state_shares": {"Si": 0.05, "O": 0.93, "Hf": 0.0, "Sr": 0.02, "Ta": 0.0}, "lowest_empty_state_shares": {"Si": 0.0, "O": 0.39, "Hf": 0.58, "Sr": 0.0, "Ta": 0.03}, "threshold_shift_V": 0.492, "largest_force_left_eV_per_angstrom": 0.119, "dopants": {"Sr": {"effective_coordination_number": 5.23, "oxygen_bond_angstrom": 2.546, "share_of_its_oxygens_on_Si": 0.38, "share_of_its_oxygens_on_Hf": 0.44}, "Ta": {"effective_coordination_number": 5.02, "oxygen_bond_angstrom": 1.935, "share_of_its_oxygens_on_Si": 0.28, "share_of_its_oxygens_on_Hf": 0.39}}, "Si_O_Si_bridges": 43, "oxygens_on_one_Si": 10, "O_O_bonds": 0}, "structure_from_the_learned_potentials": {"cell_angstrom": [10.5, 10.5, 29.0], "elements": "Si Si O O O O O Si O O Si O O O Si O O O Si O O Si Si O O O O Si O O O O Si O Si O Si O Si O O O O O Si O Si Si Si O O Si Si O O O O O O Si O O O O O Si O Si Si O Si O O O O Hf O Hf Hf Hf O O O O O O Hf Hf Hf O O O Hf Hf Hf O O O O O Hf O O O O Hf Hf O O Hf O Hf O O O Hf Hf O O O Hf Hf O O Hf O Hf Hf O Hf O Hf O O O O O O O O O O O O O O O Sr O O O Ta O O Sr Ta O O Sr O Ta Ta O O Sr O", "tags": "0001110101000000110010010001101100011110110111111000000001011011000101102221221221121121121221121121222211112222121212121211112221221111111122221111111111111111111111", "positions_angstrom": [[7.484, 8.54, 6.04], [7.099, 0.85, 6.028], [1.597, 6.34, 5.697], [5.18, 0.338, 12.075], [8.963, 5.193, 12.39], [8.412, 9.831, 11.549], [4.735, 9.194, 8.706], [2.857, 0.475, 15.74], [6.748, 2.186, 5.162], [0.215, 0.587, 10.822], [2.865, 2.581, 6.165], [6.34, 3.605, 7.272], [8.898, 7.745, 6.086], [1.711, 3.65, 5.728], [1.023, 4.974, 6.339], [5.766, 0.5, 6.928], [5.261, 4.652, 12.013], [7.214, 3.679, 13.59], [5.43, 6.338, 5.803], [4.28, 2.982, 5.524], [6.417, 2.415, 11.275], [6.027, 9.98, 8.178], [9.657, 0.68, 7.858], [10.127, 3.015, 11.335], [5.428, 6.012, 7.418], [2.886, 7.628, 7.654], [1.308, 4.886, 7.941], [4.966, 5.015, 10.441], [1.719, 6.671, 9.958], [9.919, 5.189, 6.147], [6.464, 0.304, 9.547], [2.232, 7.869, 12.296], [6.574, 5.019, 8.055], [10.076, 2.051, 8.653], [5.82, 3.424, 5.731], [1.809, 2.528, 10.048], [5.621, 1.108, 10.682], [3.751, 6.241, 14.078], [1.561, 8.039, 10.79], [6.456, 7.503, 5.374], [4.25, 1.563, 9.944], [10.216, 5.173, 10.117], [7.07, 8.876, 7.588], [3.35, 0.611, 14.169], [6.058, 3.326, 12.588], [6.362, 4.93, 9.637], [10.301, 4.611, 11.674], [4.83, 0.91, 13.569], [9.642, 9.873, 10.583], [3.097, 2.569, 7.764], [2.08, 8.963, 5.568], [1.762, 10.338, 6.398], [2.645, 7.499, 6.05], [8.332, 1.097, 7.048], [2.472, 10.2, 7.842], [7.482, 9.965, 5.228], [10.321, 6.966, 8.098], [2.599, 9.027, 10.075], [4.007, 6.961, 5.36], [0.641, 5.9, 9.041], [4.825, 2.558, 13.401], [2.395, 1.121, 5.644], [9.378, 10.005, 8.952], [3.851, 4.118, 9.741], [0.201, 0.15, 6.728], [9.241, 6.435, 6.977], [7.943, 5.784, 7.668], [0.264, 2.07, 10.189], [3.154, 8.936, 8.576], [4.016, 10.396, 16.774], [3.234, 2.668, 9.351], [5.884, 4.93, 5.076], [5.552, 4.041, 21.908], [5.554, 7.541, 21.901], [8.08, 0.548, 22.102], [0.086, 7.756, 19.686], [8.077, 7.546, 22.099], [4.296, 0.541, 23.485], [5.72, 0.327, 19.628], [9.545, 4.044, 23.497], [2.826, 7.538, 22.092], [5.917, 0.45, 14.66], [3.634, 7.197, 19.16], [0.305, 0.554, 21.904], [9.352, 2.307, 16.926], [1.04, 5.791, 20.068], [4.297, 4.039, 23.491], [8.052, 2.403, 18.469], [2.925, 9.016, 18.154], [5.585, 2.293, 23.865], [9.586, 2.053, 19.761], [0.301, 4.041, 21.914], [9.546, 7.544, 23.486], [7.677, 5.762, 18.219], [0.252, 3.915, 19.852], [3.146, 2.287, 23.92], [6.769, 9.257, 20.362], [5.859, 9.083, 18.088], [0.337, 9.296, 23.848], [4.437, 1.989, 19.286], [1.714, 9.292, 22.381], [0.303, 7.54, 21.903], [2.83, 0.544, 22.095], [3.147, 9.289, 23.906], [8.509, 5.397, 16.41], [0.451, 0.477, 19.852], [5.356, 3.849, 19.758], [3.907, 5.049, 16.427], [8.396, 5.799, 23.919], [9.549, 0.545, 23.489], [5.556, 0.551, 21.906], [1.71, 2.291, 22.394], [5.587, 8.38, 15.492], [5.585, 9.292, 23.853], [3.597, 4.354, 18.946], [6.962, 5.794, 22.39], [2.734, 2.392, 18.321], [8.077, 4.044, 22.111], [3.408, 7.53, 16.714], [3.147, 5.794, 23.917], [2.575, 5.889, 17.773], [6.964, 9.296, 22.389], [1.634, 2.377, 20.226], [8.835, 7.052, 19.096], [5.479, 7.722, 19.623], [6.65, 3.886, 18.224], [4.294, 7.539, 23.48], [1.709, 5.788, 22.393], [8.398, 9.295, 23.917], [10.134, 4.207, 16.614], [0.336, 5.796, 23.865], [6.961, 2.295, 22.396], [1.481, 9.235, 20.32], [1.849, 0.516, 18.38], [1.274, 7.71, 18.097], [9.176, 4.341, 18.671], [6.405, 5.799, 20.098], [5.953, 6.611, 17.606], [6.782, 2.248, 20.257], [6.8, 0.913, 17.879], [8.398, 2.294, 23.924], [5.585, 5.793, 23.857], [0.337, 2.291, 23.868], [2.826, 4.04, 22.108], [9.856, 4.174, 14.671], [1.117, 4.983, 12.559], [6.432, 5.851, 14.83], [2.758, 3.907, 14.396], [2.637, 2.055, 16.256], [7.918, 9.664, 15.894], [4.416, 6.516, 10.662], [4.002, 7.106, 12.432], [1.218, 3.782, 18.06], [4.126, 9.619, 19.716], [9.988, 10.415, 16.666], [5.019, 6.539, 15.857], [1.193, 5.505, 16.236], [0.048, 8.507, 10.886], [7.474, 8.919, 13.448], [5.24, 8.287, 12.75], [8.309, 5.255, 14.225], [6.186, 9.936, 16.394], [1.633, 9.96, 15.835], [9.797, 9.657, 19.01], [0.847, 6.865, 14.214], [8.915, 7.024, 14.213]]}, "structure_after_r2SCAN": {"cell_angstrom": [10.5, 10.5, 29.0], "elements": "Si Si O O O O O Si O O Si O O O Si O O O Si O O Si Si O O O O Si O O O O Si O Si O Si O Si O O O O O Si O Si Si Si O O Si Si O O O O O O Si O O O O O Si O Si Si O Si O O O O Hf O Hf Hf Hf O O O O O O Hf Hf Hf O O O Hf Hf Hf O O O O O Hf O O O O Hf Hf O O Hf O Hf O O O Hf Hf O O O Hf Hf O O Hf O Hf Hf O Hf O Hf O O O O O O O O O O O O O O O Sr O O O Ta O O Sr Ta O O Sr O Ta Ta O O Sr O", "tags": "0001110101000000110010010001101100011110110111111000000001011011000101102221221221121121121221121121222211112222121212121211112221221111111122221111111111111111111111", "positions_angstrom": [[7.484, 8.54, 6.04], [7.099, 0.85, 6.028], [1.597, 6.34, 5.697], [5.148, 0.156, 11.98], [8.686, 5.048, 12.22], [8.372, 9.715, 11.521], [4.735, 9.194, 8.706], [2.429, -0.035, 15.297], [6.748, 2.186, 5.162], [0.155, 0.563, 10.845], [2.865, 2.581, 6.165], [6.34, 3.605, 7.272], [8.898, 7.745, 6.086], [1.711, 3.65, 5.728], [1.023, 4.974, 6.339], [5.766, 0.5, 6.928], [5.186, 4.597, 11.994], [7.009, 3.405, 13.593], [5.43, 6.338, 5.803], [4.28, 2.982, 5.524], [6.235, 2.356, 11.212], [6.027, 9.98, 8.178], [9.657, 0.68, 7.858], [10.05, 2.988, 11.282], [5.428, 6.012, 7.418], [2.886, 7.628, 7.654], [1.308, 4.886, 7.941], [4.971, 4.9, 10.388], [1.677, 6.603, 9.983], [9.919, 5.189, 6.147], [6.498, 0.287, 9.524], [2.22, 7.755, 12.278], [6.574, 5.019, 8.055], [10.076, 2.051, 8.653], [5.82, 3.424, 5.731], [1.789, 2.464, 10.084], [5.55, 0.996, 10.626], [3.616, 5.899, 13.885], [1.539, 7.987, 10.797], [6.456, 7.503, 5.374], [4.158, 1.356, 9.876], [10.103, 5.16, 10.041], [7.07, 8.876, 7.588], [3.103, 0.251, 13.813], [5.849, 3.18, 12.566], [6.389, 4.867, 9.634], [10.124, 4.593, 11.586], [4.603, 0.703, 13.412], [9.614, 9.828, 10.572], [3.097, 2.569, 7.764], [2.08, 8.963, 5.568], [1.762, 10.338, 6.398], [2.645, 7.499, 6.05], [8.332, 1.097, 7.048], [2.472, 10.2, 7.842], [7.482, 9.965, 5.228], [10.321, 6.966, 8.098], [2.576, 8.968, 10.068], [4.007, 6.961, 5.36], [0.608, 5.877, 9.03], [4.57, 2.361, 13.263], [2.395, 1.121, 5.644], [9.379, 9.998, 8.942], [3.884, 3.938, 9.768], [0.201, 0.15, 6.728], [9.241, 6.435, 6.977], [7.943, 5.784, 7.668], [0.232, 2.032, 10.185], [3.154, 8.936, 8.576], [3.519, 9.911, 16.417], [3.203, 2.54, 9.346], [5.884, 4.93, 5.076], [5.211, 3.325, 21.583], [5.213, 6.825, 21.576], [7.738, -0.169, 21.777], [-0.162, 7.041, 19.341], [7.735, 6.83, 21.774], [3.954, -0.175, 23.16], [5.33, -0.36, 19.375], [9.204, 3.327, 23.172], [2.484, 6.822, 21.767], [5.566, 0.266, 14.628], [3.372, 6.502, 18.864], [-0.036, -0.162, 21.579], [8.999, 1.641, 16.605], [0.769, 5.075, 19.742], [3.956, 3.323, 23.166], [7.731, 1.726, 18.166], [2.758, 8.411, 17.923], [5.244, 1.577, 23.54], [9.252, 1.332, 19.449], [-0.04, 3.325, 21.589], [9.204, 6.828, 23.161], [7.387, 5.082, 17.974], [-0.058, 3.201, 19.529], [2.805, 1.571, 23.595], [6.468, 8.564, 20.004], [5.127, 8.594, 17.792], [-0.004, 8.58, 23.523], [4.095, 1.279, 18.928], [1.372, 8.576, 22.056], [-0.038, 6.824, 21.578], [2.488, -0.172, 21.77], [2.805, 8.573, 23.581], [8.308, 4.789, 16.196], [0.097, -0.247, 19.514], [5.023, 3.138, 19.417], [3.782, 4.548, 16.123], [8.055, 5.083, 23.594], [9.208, -0.171, 23.163], [5.215, -0.165, 21.581], [1.368, 1.575, 22.069], [5.132, 7.984, 15.208], [5.244, 8.576, 23.528], [3.276, 3.625, 18.561], [6.62, 5.078, 22.065], [2.379, 1.658, 17.956], [7.736, 3.328, 21.786], [3.108, 6.957, 16.411], [2.806, 5.078, 23.591], [2.364, 5.251, 17.465], [6.623, 8.58, 22.064], [1.313, 1.639, 19.894], [8.567, 6.306, 18.882], [5.195, 7.047, 19.329], [6.322, 3.214, 17.901], [3.953, 6.822, 23.155], [1.368, 5.072, 22.068], [8.057, 8.578, 23.592], [9.869, 3.512, 16.301], [-0.005, 5.08, 23.54], [6.62, 1.579, 22.071], [1.143, 8.544, 20.012], [1.471, -0.219, 18.011], [1.043, 7.079, 17.76], [8.842, 3.621, 18.408], [6.083, 5.082, 19.793], [5.784, 6.161, 17.361], [6.432, 1.566, 19.946], [6.481, 0.211, 17.638], [8.056, 1.578, 23.599], [5.244, 5.076, 23.532], [-0.004, 1.575, 23.542], [2.485, 3.324, 21.783], [9.649, 3.637, 14.378], [0.877, 5.005, 12.52], [6.374, 5.69, 14.586], [2.273, 3.604, 14.091], [2.096, 1.493, 15.884], [7.504, 9.122, 15.601], [4.358, 6.383, 10.49], [3.926, 6.858, 12.284], [0.865, 3.022, 17.755], [3.759, 8.906, 19.653], [9.656, 9.74, 16.305], [4.816, 6.096, 15.582], [0.991, 4.831, 15.984], [0.035, 8.477, 10.874], [7.482, 8.373, 13.185], [5.19, 8.011, 12.59], [8.23, 4.962, 14.094], [5.786, 9.494, 16.097], [1.222, 9.421, 15.154], [9.489, 8.919, 18.649], [0.99, 6.898, 14.432], [9.022, 6.667, 14.263]]}, "run_times": ["melt and quench of 2 cells with the learned potential PET-MAD, 64 runs (166 atoms): 3,141 to 6,192 s each on 4 vCPUs (AMD EPYC).", "r²SCAN relaxation, 128 runs (166 atoms): 117 to 1,399 s each on 16 vCPUs (AMD EPYC, Intel Xeon).", "HSE06 single point, 4 runs (166 atoms): 472 to 750 s each on 16 vCPUs (AMD EPYC, Intel Xeon)."]}